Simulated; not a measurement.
{"formula": "Ga2BiAs", "space_group": "I-42d", "property": "optical response and colour of a metal", "method": {"name": "r²SCAN+rVV10", "program": "dft", "known_error": "In our tests on 21 metals, its reflectance near 633 nm missed the measured one by 4 percentage points in the median, but by 19 to 28 in copper, TiN and AuAl₂, and in an earlier test by 38 in VN."}, "notes": ["The spectrum is that of independent particles, without local fields or spin–orbit coupling. The free electrons' damping isn't calculated, but taken as 0.1 eV. The transitions between bands are smeared by 0.1 eV, and their lifetimes, which would smooth peaks and dips, are left out.", "A reflectance is a flat surface's at normal incidence, and the colour is that of its mirror reflection in daylight. They and ε are means over polarisations. The film is free-standing and has that mean ε, and the sunlight is AM1.5G. The sphere is far smaller than the wavelength, and a value for a range is a mean over photon energy. The dip is the lowest clear local minimum from 390 to 750 nm, and its place is only rough."], "caution": "Some of these results are doubtful; see the notes after them.", "values": {"unscreened_plasma_energy_of_free_electrons_eV": null, "polarisation_of_plasmon_and_onset": "none, as they are those of the mean ε", "lowest_plasmon_eV": null, "interband_onset_eV": null, "reflectance_percent": {"450 nm": 40, "550 nm": 43, "633 nm": 46, "650 nm": 47}, "permittivity_at_633_nm": {"ε1": 12, "ε2": 17}, "dip_in_reflectance": {"wavelength_nm": 480, "reflectance_percent": 40}, "interband_ε2": {"0.5 eV": 3.1, "0.75 eV": 3.2, "1 eV": 3.6, "1.25 eV": 4.8, "1.5 eV": 13, "2 eV": 17, "3 eV": 13, "5 eV": 9.9}, "colour_CIELAB": {"L*": 72, "a*": 1, "b*": 3, "C*": 4}, "sunlight_absorbed_by_an_opaque_piece_percent": 56, "daylight_through_a_10_nm_film_percent": 28, "width_of_hyperbolic_range_eV": 0.0, "absorption_of_a_small_sphere_in_water_um2_per_um3": {"400 to 700 nm": 9.6, "700 to 1350 nm": 1.7}, "mean_interband_ε2_from_800_to_2500_nm": 5.0}, "structure": {"cell": {"a": 5.99, "c": 11.867}, "sites": [["Ga", "8d", 0.2852, 0.25, 0.125], ["Bi", "4a", 0, 0, 0], ["As", "4b", 0, 0, 0.5]], "relaxed_in": "r²SCAN+rVV10", "starting_structure": "a calculated one from the Alexandria database"}, "ground_state": {"method": "r²SCAN+rVV10", "program": "dft", "energy_above_hull_meV_per_atom": 33, "magnetic_order": "none"}, "notes_on_the_results": {"notes": ["In this method it is a semimetal, whose few free carriers depend on how the Fermi level is smeared. Their plasma energy comes out about 0.1 eV (0.1 across c and 0.2 along c), which is too rough to count as a value, and the plasmon gets none either.", "Up to 8 eV, the mean ε₂ of the transitions between bands has local peaks of 20 at 1.8 eV and 22 at 3.8 eV. It is already over 1 at 0.3 eV, the lowest energy that is looked at, so no onset is given.", "At 633 nm, depending on the polarisation, it reflects 47% across c and 44% along c, a contrast of 3 points.", "The absorption of a small sphere of it in water has no strong, clear peak between 0.5 and 5 eV, but rises to 54 μm² per μm³ by 5 eV. The sphere's plasmon needs ε₁ near −3.5 and a small ε₂.", "The remaining notes are on the crystal's structure and ground state.", "The ground state's bands, in r²SCAN+rVV10, touch or overlap only slightly, and that functional can close a real gap."]}, "run_times": {"this_property": ["r²SCAN+rVV10 single point with independent-particle optics (8 atoms, 147 k-points, 59 empty bands): 18 min on 4 vCPUs (Intel Xeon)."]}}